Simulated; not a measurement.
{"formula": "BaY2TiN4", "space_group": "Cmcm", "property": "spin–orbit splittings at the band edges", "method": {"name": "r²SCAN with spin–orbit coupling", "program": "dft", "known_error": "In our tests on 11 semiconductors with no atom heavier than tellurium, r²SCAN's split-off energies were typically 5% under the measured ones (in Carrier and Wei, arXiv:cond-mat/0403409), while its gaps are usually too narrow, and its spin splittings have had only one test against measurement (Sakano et al., arXiv:1205.3005)."}, "notes": ["The bands, and so the gap, were made self-consistent with spin–orbit coupling, with no atom moved.", "The crystal has an inversion, which with time reversal keeps every level twofold, so no band's spins are split.", "Coordinates of k are in the reciprocal axes of the conventional cell.", "The remaining notes are on the crystal's structure and ground state.", "The gap in r²SCAN is typically 20 to 30% too narrow, by our tests."], "values": {"r²SCAN_gap_without_the_coupling_eV": 1.63, "r²SCAN_gap_with_the_coupling_eV": 1.63, "valence_top_at": "Γ", "conduction_bottom_at": "zone-boundary point k = (0.5, 0.5, 0)", "valence_spin_splitting_meV": 0, "valence_spin_splitting_coefficient_α_eV_Å": 0, "conduction_spin_splitting_meV": 0, "conduction_spin_splitting_coefficient_α_eV_Å": 0}, "structure": {"cell": {"a": 3.503, "b": 12.25, "c": 11.894}, "sites": [["Ba", "4c", 0, 0.0981, 0.25], ["Y", "8f", 0, 0.3701, 0.0388], ["Ti", "4c", 0, 0.8291, 0.25], ["N", "4a", 0, 0, 0], ["N", "4c", 0, 0.4063, 0.25], ["N", "8f", 0, 0.2551, 0.6187]], "relaxed_in": "r²SCAN", "starting_structure": "a calculated one from the Alexandria database"}, "ground_state": {"method": "r²SCAN", "program": "dft", "energy_above_hull_meV_per_atom": 58, "magnetic_order": "none"}, "notes_on_the_results": {"notes": ["Without the coupling, neither edge is a threefold level that lies clear of the other bands, so no split-off energy is given."]}, "run_times": {"this_property": ["r²SCAN+SOC single point with band energies (16 atoms, 48 k-points, with a search for the band edges over many further k-points): 21 s on 16 vCPUs (AMD EPYC)."]}}